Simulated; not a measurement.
{"material": "I4₁md NbAs(001) on Fm-3m Fe₃Si(100)", "family": "joints between two conductors", "design": {"substrate": "Fe3Si", "film": "NbAs", "fit": 1}, "method": "One abrupt interface between two stoichiometric slabs in vacuum, at 0 K, with the film strained to the substrate. Indices are on the axes of each space group's standard setting. Each crystal was relaxed beforehand in r²SCAN+rVV10 in VASP. The learned potential PET-MAD ranked its faces and endings, and with D3 chose the arrangement, and but for magnetic metals and some other magnets set the film's thinning and inner displacements and each slab's far face, which DFT holds as they are. On earlier builds of our DFT code (PAW, 480 eV, dipole correction), r²SCAN+rVV10 first relaxed up to 6 Å on each side of the interface, and the same atoms of each slab alone, for up to three pairs of endings. The reported pair is the one that then had the highest work of separation less the cost of its two cuts, which is the potential's less what the bare slabs gain in DFT. The (001) of NbAs is cut with its metal outermost. Wherever its bare slab's outer plane isn't yet wholly of As, the method starts that slab again with its outer bilayer slid and turned over, so that each Nb lies over an atom of As in the next bilayer, and each As over one of Nb. The film is then joined to the substrate again. PET-MAD, with D3, tries 48 placings of the two relaxed slabs as rigid bodies, and r²SCAN+rVV10 relaxes the best. That cell ends 0.35 J/m² below the first, so it's reported, and its positions from the learned potential are that placing's. In the reported joined cell, NbAs's outer plane is wholly of As. The other bare slab is the search's own, and may not be its lowest.", "check_against_measurements": {"summary": "The works were compared with published values for 30 pairs. The 6 pairs of solid elements, whose values rest on estimated surface energies, were 0.27 J/m² off (root mean square), but the 24 of a metal on a carbide, nitride or boride, mostly measured as liquid drops and then raised by 28% (the median by which the solid metals' calculated surface energies exceed their liquids' measured surface tensions), were 1.3 J/m² too high on average, and their differences hardly beat predicting none (1.15 against 1.26 J/m²). The work functions of 41 faces, nearly all of elements, were 0.31 eV off, and 0.11 eV too low on average. Works between other compounds, and the distance, are unchecked. About a fifth of the library was added after this comparison: most of its magnets, ordered alloys and semimetals, every crystal of over 24 atoms, and those with Pr, Nd or a noble gas.", "properties": {"work of separation": {"bar": "missed, with an error in a change of 1.18 J/m², against a bar of 0.45 and 1.44 for predicting no change", "least_change_taken_as_resolved": "1.45 J/m²"}, "contact potential": {"bar": "missed, with an error in a change of 0.41 eV, against a bar of 0.30 and 0.82 for predicting no change", "least_change_taken_as_resolved": "0.45 eV"}}}, "warnings": ["r²SCAN often makes a magnetic metal's moments too large, as it may Fe₃Si's.", "Nothing tests how far the two crystals would react in time, or whether this interface could be grown. Other faces, endings or oxygen contents can give very different values."], "caution": "Some of these results are doubtful; see the notes after them.", "substrate": {"formula": "Fe3Si", "space_group": "Fm-3m", "lattice_lengths_A": [5.609, 5.609, 5.609], "face": "(100)", "cells_in_the_ending": 1, "outer_planes_before_relaxing": "Fe₂, FeSi at 1.4 Å, Fe₂ at 2.8 Å", "on_the_relaxed_bare_face": "each element's outermost atom lies at a depth of 0.0 Å for Fe and 1.5 Å for Si", "bare_work_function_eV": 4.24}, "film": {"formula": "NbAs", "space_group": "I4_1md", "lattice_lengths_A": [3.454, 3.454, 11.718], "face": "(001)", "cells_in_the_ending": 1, "outer_planes_before_relaxing": "Nb, As at 1.0 Å, Nb at 2.9 Å", "on_the_relaxed_bare_face": "each element's outermost atom lies at a depth of 0.0 Å for As and 0.9 Å for Nb", "note": "The lattice lengths are the unstrained crystal's, and the bare levels the strained film's.", "bare_work_function_eV": 4.5}, "fit": "5 cells of NbAs(001) on 4 of Fe₃Si(100), with [120] along [011], in 62.9 Å² and 120 atoms; the film is strained by +2.7% and +2.7% in the plane and −2.3% along its normal", "values": {"work_of_separation_J_per_m2": 2.83, "shortest_distance_across_A": 2.37, "contact_potential_eV": 0.25}, "standard_errors": {}, "definitions": {"work_of_separation_J_per_m2": "The energy to part the interface into two relaxed slabs, with the film still strained.", "shortest_distance_across_A": "The shortest distance between an atom of the substrate and one of the film.", "contact_potential_eV": "The film's work function less the substrate's, on the bare faces that join."}, "search": ["the learned potential PET-MAD, with D3's dispersion, relaxed 32 placings of 2 pairs of endings, and has a work of separation of 5.08 J/m² for the first joined cell, against its own bare slabs", "Fe₃Si ends, before relaxing and in one cell of its face, in Fe₂, FeSi at 1.4 Å, Fe₂ at 2.8 Å", "NbAs ends, before relaxing and in one cell of its face, in Nb, As at 1.0 Å, Nb at 2.9 Å", "the potential has no spin, and was given Cr in place of Fe", "in the search, magnetic Fe₃Si kept its bulk's structure throughout"], "other_endings": ["ranked 0.59 J/m² behind, before the first pair was started again, was the pair with Fe₃Si ending in FeSi, Fe₂ at 1.4 Å, FeSi at 2.8 Å", "only the first pair of endings was started again, so the others' values aren't given"], "bonding": "shortest distance across 2.37 Å (As–Fe, the film's atom first); contacts within 1.17 times their covalent radii and 0.7 Å of both atoms' shortest: As–Fe 25.4 per nm² at 2.37–2.53 Å, Nb–Fe 19.1 per nm² at 2.89–3.01 Å", "magnetism": ["bulk Fe₃Si is ferromagnetic, with 2.1 to 2.6 µB on Fe and 6.5 µB for each formula unit, which came lowest from 10 collinear starts in VASP's r²SCAN before it was relaxed, by 89 meV for each magnetic atom; longer and non-collinear orders weren't tried, and the real crystal's may differ", "in our DFT code, by Hirshfeld's partition and not in VASP's spheres, its magnetic atoms nearest the interface have 2.4 to 2.5 µB on Fe, against 3.1 µB on Fe at the bare face; inside the slab they have 2.0 to 2.6 µB on Fe", "with spins started as in the bulk, the joined cell has 136.4 µB, and its parts 140.7"], "moments_of_the_structures_atoms_bohr_magnetons": [3.07, 0.02, 2.11, 2.1, 2.51, -0.09, 2.04, 2.06, 2.53, -0.09, 1.98, 2.01, 2.55, -0.09, 1.77, 2.18, 2.83, -0.09, 2.49, 2.54, 3.07, 0.02, 2.1, 2.1, 2.51, -0.09, 2.04, 2.05, 2.55, -0.09, 2.02, 2.02, 2.55, -0.09, 1.77, 1.77, 2.62, -0.09, 2.51, 2.54, 3.06, 0.01, 2.11, 2.11, 2.51, -0.09, 2.06, 2.06, 2.52, -0.09, 1.99, 1.98, 2.55, -0.09, 2.17, 2.16, 2.72, -0.09, 2.49, 2.47, 3.07, 0.02, 2.1, 2.11, 2.51, -0.09, 2.06, 2.05, 2.53, -0.09, 2.01, 1.97, 2.55, -0.09, 2.18, 1.78, 2.84, -0.09, 2.52, 2.45, -0.0, -0.02, -0.0, -0.01, -0.0, -0.07, -0.01, -0.07, -0.0, -0.01, -0.0, -0.02, -0.0, -0.05, -0.01, -0.06, -0.0, -0.02, -0.0, -0.0, -0.0, -0.09, -0.01, -0.07, -0.01, -0.01, -0.0, -0.0, -0.0, -0.06, -0.0, -0.06, -0.01, -0.02, -0.0, -0.02, -0.0, -0.06, -0.01, -0.04], "structure": {"cell_A": [[7.932, 0.0, 0.0], [0.0, 7.932, 0.0], [0.0, 0.0, 38.4]], "symbols": "Fe Si Fe Fe Fe Si Fe Fe Fe Si Fe Fe Fe Si Fe Fe Fe Si Fe Fe Fe Si Fe Fe Fe Si Fe Fe Fe Si Fe Fe Fe Si Fe Fe Fe Si Fe Fe Fe Si Fe Fe Fe Si Fe Fe Fe Si Fe Fe Fe Si Fe Fe Fe Si Fe Fe Fe Si Fe Fe Fe Si Fe Fe Fe Si Fe Fe Fe Si Fe Fe Fe Si Fe Fe As Nb As Nb As Nb As Nb As Nb As Nb As Nb As Nb As Nb As Nb As Nb As Nb As Nb As Nb As Nb As Nb As Nb As Nb As Nb As Nb", "substrate_atoms": 80, "positions_from_the_learned_potential_A": [[1.98, 1.98, 7.19], [0.0, 0.0, 7.19], [3.97, 1.98, 8.59], [1.98, 0.0, 8.59], [0.0, 0.0, 9.99], [1.98, 1.98, 9.99], [1.98, 0.0, 11.39], [0.0, 1.98, 11.39], [1.98, 1.98, 12.79], [0.0, 0.0, 12.79], [0.0, 1.98, 14.2], [1.98, 0.0, 14.2], [0.0, 0.0, 15.58], [1.99, 1.98, 15.58], [1.98, 0.0, 16.98], [0.0, 1.98, 16.98], [1.99, 1.99, 18.37], [7.92, 7.92, 18.34], [0.02, 1.96, 19.87], [1.96, 0.02, 19.87], [1.98, 5.95, 7.19], [0.0, 3.97, 7.19], [3.97, 5.95, 8.59], [1.98, 3.97, 8.59], [0.0, 3.97, 9.99], [1.98, 5.95, 9.99], [1.98, 3.97, 11.39], [0.0, 5.95, 11.39], [1.98, 5.95, 12.79], [0.0, 3.97, 12.79], [0.0, 5.95, 14.2], [1.98, 3.97, 14.2], [0.0, 3.97, 15.58], [1.99, 5.95, 15.58], [1.98, 3.97, 16.98], [0.0, 5.95, 16.98], [1.99, 5.95, 18.37], [7.92, 3.96, 18.33], [0.03, 5.93, 19.87], [1.96, 3.99, 19.86], [5.95, 1.98, 7.19], [3.97, 0.0, 7.19], [7.93, 1.98, 8.59], [5.95, 0.0, 8.59], [3.97, 0.0, 9.99], [5.95, 1.98, 9.99], [5.95, 0.0, 11.39], [3.97, 1.98, 11.39], [5.95, 1.98, 12.79], [3.97, 0.0, 12.79], [3.97, 1.98, 14.2], [5.95, 0.0, 14.2], [3.97, 0.0, 15.58], [5.95, 1.99, 15.58], [5.95, 0.0, 16.98], [3.97, 1.98, 16.98], [5.95, 1.99, 18.37], [3.96, 7.92, 18.33], [3.99, 1.96, 19.87], [5.93, 0.02, 19.87], [5.95, 5.95, 7.19], [3.97, 3.97, 7.19], [7.93, 5.95, 8.59], [5.95, 3.97, 8.59], [3.97, 3.97, 9.99], [5.95, 5.95, 9.99], [5.95, 3.97, 11.39], [3.97, 5.95, 11.39], [5.95, 5.95, 12.79], [3.97, 3.97, 12.79], [3.97, 5.95, 14.2], [5.95, 3.97, 14.2], [3.97, 3.97, 15.58], [5.95, 5.95, 15.58], [5.95, 3.97, 16.98], [3.97, 5.95, 16.98], [5.95, 5.95, 18.37], [3.96, 3.96, 18.33], [3.99, 5.93, 19.87], [5.92, 3.99, 19.87], [5.19, 7.48, 31.21], [5.98, 1.93, 30.32], [6.78, 0.35, 28.34], [4.4, 1.14, 27.4], [5.98, 1.94, 25.49], [5.19, 7.49, 24.62], [0.43, 1.14, 21.86], [7.57, 6.69, 22.78], [6.78, 4.31, 31.21], [7.57, 6.69, 30.32], [0.43, 5.11, 28.34], [5.98, 5.9, 27.4], [7.57, 6.69, 25.49], [6.78, 4.32, 24.62], [3.6, 2.73, 21.86], [5.98, 1.93, 22.78], [2.02, 5.9, 31.21], [2.81, 0.35, 30.32], [3.6, 6.69, 28.34], [1.22, 7.49, 27.4], [2.81, 0.35, 25.49], [2.02, 5.9, 24.62], [6.78, 4.31, 21.86], [4.4, 5.11, 22.78], [3.6, 2.72, 31.21], [4.4, 5.11, 30.32], [5.19, 3.52, 28.34], [2.81, 4.32, 27.4], [4.4, 5.11, 25.49], [3.6, 2.73, 24.62], [2.02, 5.9, 21.86], [2.81, 0.35, 22.78], [0.43, 1.14, 31.21], [1.22, 3.52, 30.32], [2.02, 1.93, 28.34], [7.57, 2.73, 27.4], [1.22, 3.52, 25.49], [0.43, 1.14, 24.62], [5.19, 7.49, 21.86], [1.22, 3.52, 22.78]], "relaxed_positions_A": [[1.98, 1.98, 7.19], [0.0, 0.0, 7.19], [3.97, 1.98, 8.59], [1.98, 0.0, 8.59], [0.0, 0.0, 9.99], [1.98, 1.98, 9.99], [1.98, 0.0, 11.39], [0.0, 1.98, 11.39], [1.98, 1.98, 12.79], [0.0, 0.0, 12.79], [0.0, 1.98, 14.2], [1.98, 0.0, 14.2], [-0.04, -0.0, 15.59], [1.98, 1.98, 15.58], [1.91, 0.03, 16.97], [0.01, 1.96, 17.09], [1.98, 1.99, 18.56], [7.94, 7.73, 18.27], [-0.33, 2.77, 20.13], [1.59, -0.11, 20.0], [1.98, 5.95, 7.19], [0.0, 3.97, 7.19], [3.97, 5.95, 8.59], [1.98, 3.97, 8.59], [0.0, 3.97, 9.99], [1.98, 5.95, 9.99], [1.98, 3.97, 11.39], [0.0, 5.95, 11.39], [1.98, 5.95, 12.79], [0.0, 3.97, 12.79], [0.0, 5.95, 14.2], [1.98, 3.97, 14.2], [0.01, 3.93, 15.59], [1.98, 5.95, 15.6], [2.06, 3.94, 16.97], [-0.03, 5.88, 16.97], [1.98, 5.95, 18.35], [8.15, 3.99, 18.26], [0.13, 5.58, 20.0], [2.37, 4.09, 20.0], [5.95, 1.98, 7.19], [3.97, 0.0, 7.19], [7.93, 1.98, 8.59], [5.95, 0.0, 8.59], [3.97, 0.0, 9.99], [5.95, 1.98, 9.99], [5.95, 0.0, 11.39], [3.97, 1.98, 11.39], [5.95, 1.98, 12.79], [3.97, 0.0, 12.79], [3.97, 1.98, 14.2], [5.95, 0.0, 14.2], [3.96, 0.03, 15.59], [5.95, 1.98, 15.62], [5.92, -0.02, 17.08], [3.94, 2.01, 17.08], [5.93, 1.97, 18.42], [3.76, 7.92, 18.27], [4.24, 1.24, 20.13], [6.75, 0.35, 20.14], [5.95, 5.95, 7.19], [3.97, 3.97, 7.19], [7.93, 5.95, 8.59], [5.95, 3.97, 8.59], [3.97, 3.97, 9.99], [5.95, 5.95, 9.99], [5.95, 3.97, 11.39], [3.97, 5.95, 11.39], [5.95, 5.95, 12.79], [3.97, 3.97, 12.79], [3.97, 5.95, 14.2], [5.95, 3.97, 14.2], [4.01, 3.97, 15.59], [5.95, 5.94, 15.58], [5.99, 3.98, 17.09], [4.0, 6.02, 16.97], [5.95, 5.95, 18.55], [3.96, 4.16, 18.27], [3.83, 6.34, 20.01], [5.13, 3.61, 20.15], [5.18, 7.53, 31.03], [5.98, 1.98, 30.13], [6.77, 0.39, 28.15], [4.39, 1.19, 27.22], [5.98, 1.97, 25.28], [5.19, 7.51, 24.43], [0.5, 1.23, 21.75], [7.54, 6.83, 22.57], [6.77, 4.36, 31.03], [7.57, 6.74, 30.13], [0.43, 5.15, 28.15], [5.98, 5.95, 27.22], [7.56, 6.73, 25.29], [6.79, 4.35, 24.43], [3.44, 2.78, 21.77], [5.93, 2.02, 22.5], [2.01, 5.94, 31.03], [2.81, 0.39, 30.13], [3.6, 6.74, 28.15], [1.22, 7.53, 27.22], [2.81, 0.39, 25.3], [2.02, 5.93, 24.43], [6.7, 4.49, 21.71], [4.31, 5.13, 22.58], [3.6, 2.77, 31.03], [4.39, 5.15, 30.13], [5.19, 3.57, 28.15], [2.81, 4.36, 27.22], [4.39, 5.15, 25.3], [3.6, 2.76, 24.44], [1.97, 5.96, 21.65], [2.84, 0.35, 22.58], [0.43, 1.18, 31.03], [1.22, 3.57, 30.13], [2.01, 1.98, 28.15], [7.57, 2.77, 27.22], [1.22, 3.56, 25.29], [0.45, 1.17, 24.44], [5.17, 7.47, 21.72], [1.08, 3.67, 22.58]], "largest_force_eV_per_A": 0.077}, "notes_on_the_results": {"warnings": ["The joined cell has rearranged, moving an atom of Nb in NbAs by 2.2 Å, and another search could end elsewhere.", "Alone, the slab of NbAs has rearranged, moving an atom of Nb by 2.1 Å, much as in the joined cell. Its bare levels are that slab's, and the work is measured against it.", "The new slab is one more start, and not a search of the face's reconstructions, and the second joined cell is one more placing. A lower joined cell would have a higher work, and could have another line-up and dipole. The comparison with measurements had each search's own bare slabs and joined cell, so it doesn't test a work that is found this way.", "The pairs of endings were ranked before this one was started again, and another could come first if it were too. The standard errors don't allow for that, or for a tie between endings."]}, "run_times": ["structure search with the learned potential PET-MAD and D3 (120 atoms): 116 s on 16 vCPUs (AMD EPYC).", "r²SCAN+rVV10 relaxation of a slab in our DFT code, 6 runs (40 to 120 atoms): 85 to 1,535 s each on 16 vCPUs (AMD EPYC, Intel Xeon).", "r²SCAN+rVV10 single point of a slab in our DFT code, 2 runs (120 atoms): 429 to 430 s each on 60 vCPUs (Intel Xeon).", "r²SCAN+rVV10 single point of a slab in our DFT code, 3 runs (40 to 80 atoms): 47 to 327 s each on 16 vCPUs (AMD EPYC, Intel Xeon).", "r²SCAN+rVV10 single point of a slab, with spin, in our DFT code, 2 runs (120 atoms): 383 to 413 s each on 32 vCPUs (AMD EPYC, Intel Xeon).", "r²SCAN+rVV10 single point of a slab, with spin, in our DFT code (80 atoms): 691 s on 16 vCPUs (Intel Xeon).", "r²SCAN+rVV10 single point of a slab in our DFT code, 2 runs (40 atoms): 42 to 43 s each on 8 vCPUs (AMD EPYC).", "r²SCAN+rVV10 relaxation of a slab in our DFT code (40 atoms): 40 s on 8 vCPUs (AMD EPYC).", "search of a film's placings with the learned potential PET-MAD and D3 (120 atoms): 48 s on 16 vCPUs (Intel Xeon).", "r²SCAN+rVV10 relaxation of a slab in our DFT code (120 atoms): 2,377 s on 16 vCPUs (AMD EPYC)."]}